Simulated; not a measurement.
{"property": "core-level binding energies and their shifts (XPS)", "surface": "amorphous HfO₂ with 6.7 OH per nm²", "species": "HNEt2 (diethylamine), adsorbed whole. Its N is bonded to 1 Hf of the surface.", "structure_from": "r²SCAN+rVV10 in our DFT code relaxed it, after a search with a learned potential. It's the lowest structure found in which the adsorbate stays whole, and its reactions, which may lead lower, weren't searched for. In that functional it lies at -1.42 eV from the clean slab and the free adsorbate.", "series": ["Core levels after adsorption of the secondary amines on amorphous HfO₂ with 6.7 OH per nm², changing the alkyl groups", "Core levels after adsorption of HNEt2 on hydroxylated amorphous oxides, changing the oxide"], "slab": "The slab was cut from a glass that the learned potential PET-MAD-S 1.6 quenched from the melt, and that r²SCAN+rVV10 relaxed to zero stress. Its lower part is held, and carries three split water molecules. That potential placed the water, and annealed the slab, and r²SCAN+rVV10 then chose among several forms. Here its cell has 63 O, 28 Hf, 25 H, 4 C and N in all, on 1.19 nm², which makes 0.84 of the added species per nm². This is one patch of 1.2 nm² of one glass, whose sites differ from each other and from other patches'.", "definition": "A binding energy is the energy that takes one electron out of that atom's core shell, with the other electrons relaxed and the nuclei held, as in the main line of an X-ray photoelectron spectrum (XPS). It counts from the clean face's vacuum level, with the substrate's own lines held where they are on the clean face, as spectra are aligned in practice. A measured spectrum counts from the sample's Fermi level, and so lies several eV lower, so it's the distances between the lines here, the substrate's included, that compare with one. A shift is this line less the other, so that a positive one is a higher binding energy. Its initial-state part is the change in the depth of the shell's Kohn–Sham level without a hole, and its final-state part is the rest, which is negative where the hole is better screened. Satellites, multiplets and vibrations are left out.", "method": "Plane-wave PAW DFT in VASP 6.6.1, in r²SCAN, HSE06 and PBEsol, all on that one structure, with a cutoff of 450 eV, real-space projectors, Gaussian smearing of 0.05 eV, the Γ point, and the Coulomb kernel cut off across the vacuum. The PAW files are O, Hf_sv_GW, H, C and N_GW. Each energy is the difference of two self-consistent total energies, with and without the hole (ΔSCF). The hole is spherical and has no spin, and the rest of the core is frozen. The runs have no spin. The electron leaves the slab. Our own classical correction turns the thin slab, with a hole in every cell, into a thick solid with one hole. It treats the hole as a charge in a layered dielectric (after Komsa and Pasquarello, Phys. Rev. Lett. 110, 095505, 2013), whose permittivity is the slab's own answer to a field in r²SCAN. With a hole the bands' fillings are held, with few or no empty bands, so VASP's warnings of too few bands and of their order are expected. The energy is minimised until a step gains under 3 meV, or for at most 16 steps (twice, if those still gain over 30), in PBEsol from the ground state's orbitals, and then in each other functional from the last one's. That aims at the state which grows out of the ground state, though where the hole pulls an empty level down, electrons can drift into it. Charges are Bader's, from critic2, and count the hole's own. They're only a rough guide to a shift, since a hole makes its atom's basin swell, and the border between two atoms of one element moves easily. So a species' gain of Bader electrons overstates what the hole draws from the slab, most of all where its atom is bonded to the surface. A bond here is a distance within about 0.4 Å of the sum of two covalent radii.", "scale": "The calculation gives only differences, so each functional is made to match one measured line of each element, which no shift depends on: N 1s at 405.52 eV in NH3 gas (as given by Jana and Herbert, 2023); C 1s at 290.84 eV in CH4 gas (as given by Wang and Chong, 2025); Hf 4f7/2 at 14.2 eV from the Fermi level in hafnium (as given by the X-Ray Data Booklet), with HSE06 made to match r²SCAN on HfCl4 gas instead; O 1s at 539.9 eV in H2O gas (as given by Ozaki et al., 2016). ", "known_errors": "Our lab check was on OH, water and small molecules on oxides, half of them on TiO₂. r²SCAN missed 14 measured shifts between two lines of one element in one sample by 0.30 eV on average, or 11% of their mean size (HSE06 by 0.31 eV and PBEsol by 0.29 eV), and by 1.1 at most, and had the right sign in 14 of the 14 of 0.2 eV or more. It missed 4 distances between lines of unlike elements by 0.34 eV on average, or 0.16% (HSE06 by 0.26 eV and PBEsol by 0.53 eV), and by 0.5 at most. That met our own marks. It had no case like this one, with such a species on this sort of substrate, so these values' errors may be larger. A transition metal's own line in a compound is less sure: r²SCAN missed 6 measured shifts of Ti, Cr, Fe and Co between gases by 0.45 eV on average, or 18% (HSE06 by 0.30 eV). The scale of Hf is set in a metallic crystal, and carries over to other materials less well. On such scales r²SCAN's binding energies of gases were off from measurements by -0.1 to +0.1 eV for Sn, -1.2 to -0.3 eV for Ti, -1.1 to -0.3 eV for Cr, +0.3 to +0.4 eV for Fe and +0.2 to +0.9 eV for Co (at most 0.3%), and no other element was tested. A distance between such a line and another element's has that error too, and shifts between like compounds should be surer. On the molecules by which we chose the PAW files, r²SCAN's shifts differed on average from those of all-electron PySCF, whose whole core relaxes, by 0.04 eV for N (1%; 8 molecules; 0.02 eV in the final-state part alone), 0.05 eV for C (1%; 10 molecules; 0.03 eV in the final-state part alone), 0.04 eV for Hf (2%; 3 molecules; 0.25 eV in the final-state part alone) and 0.03 eV for O (2%; 8 molecules; 0.05 eV in the final-state part alone). In tests on a few insulators and semiconductors, a line moved by 0.03 eV on average and 0.16 at most with the holes twice as far apart, at the same coverage (21 holes, in PBEsol); by 0.03 eV on average and 0.10 at most with a thicker slab (9 holes, in PBEsol); by 0.01 eV on average and 0.08 at most with a finer k-mesh (15 holes, in PBEsol); by 0.03 eV on average and 0.13 at most with a cutoff of 600 eV and exact projectors (9 holes, in r²SCAN). Between our thin slabs of one compound, the distance of the substrate's own lines from each other varies by up to about 0.4 eV (0.7 in SrTiO₃). No shift of a surface species from a free molecule was checked against measurements, and such a one also has the error of the face's vacuum level. The lines are for this coverage, and include the field of the species in the other cells. In three PBEsol tests outside metals, a quarter of the coverage moved a line by 0.14 to 0.37 eV, or 14 to 27% of the species' change to the vacuum level. A line also depends on its structure: bonds 0.02 Å shorter moved one molecule's Hf 4f by 0.22 eV.", "substrate": {"about": "Its own lines are of a hole on one atom near the clean slab's middle, which is only 6 Å under its outermost atoms, moved by their initial-state shifts to the mean of that element's atoms there.", "binding_energy_eV": {"Hf 4f7/2": {"r²SCAN": 20.53, "HSE06": 20.5, "PBEsol": 20.19}, "O 1s": {"r²SCAN": 534.35, "HSE06": 534.35, "PBEsol": 534.51}}, "standard_deviation_of_those_atoms'_levels_in_r²SCAN_eV": {"Hf": 0.2, "O": 0.3}, "electronic_permittivity_in_the_slab's_middle_in_r²SCAN": 4.4, "change_of_the_vacuum_level_from_the_clean_face's_in_r²SCAN_eV": -0.4}, "lines": [{"line": "N 1s", "atom": "N1", "which_is": "N in HNEt2, bonded to H and 2 C, and to Hf of the surface", "atoms_like_it_with_itself": 1, "bond_lengths_ang": {"H": [1.02], "C": [1.48, 1.48], "surface Hf": [2.47]}, "height_over_the_clean_face's_outermost_heavy_atom_ang": -1.1, "binding_energy_eV": {"r²SCAN": 404.31, "HSE06": 404.4, "PBEsol": 404.33}, "shifts": [{"from": "free HNEt2's N bonded to H and 2 C", "eV": {"r²SCAN": -0.13, "HSE06": -0.07, "PBEsol": -0.21}, "initial-state_part_in_r²SCAN_eV": 1.35, "final-state_part_in_r²SCAN_eV": -1.48}], "in_r²SCAN": {"bader_charge_without_and_with_the_hole_e": [-1.18, -1.18], "species'_gain_of_bader_electrons_with_the_hole": 0.14, "correction_for_the_hole's_images_already_included_eV": 2.71}}, {"line": "C 1s", "atom": "C2", "which_is": "C in HNEt2, bonded to 2 H, N and C", "atoms_like_it_with_itself": 2, "bond_lengths_ang": {"H": [1.09, 1.1], "N": [1.48], "C": [1.52]}, "height_over_the_clean_face's_outermost_heavy_atom_ang": -1.3, "binding_energy_eV": {"r²SCAN": 290.36, "HSE06": 290.43, "PBEsol": 290.29}, "shifts": [{"from": "free HNEt2's C bonded to 2 H, N and C", "eV": {"r²SCAN": -0.89, "HSE06": -0.84, "PBEsol": -1.0}, "initial-state_part_in_r²SCAN_eV": 0.49, "final-state_part_in_r²SCAN_eV": -1.38}], "in_r²SCAN": {"bader_charge_without_and_with_the_hole_e": [0.34, -0.79], "species'_gain_of_bader_electrons_with_the_hole": 0.12, "correction_for_the_hole's_images_already_included_eV": 2.69}}, {"line": "C 1s", "atom": "C3", "which_is": "C in HNEt2, bonded to 3 H and C", "atoms_like_it_with_itself": 2, "bond_lengths_ang": {"H": [1.09, 1.09, 1.09], "C": [1.51]}, "height_over_the_clean_face's_outermost_heavy_atom_ang": 0.0, "binding_energy_eV": {"r²SCAN": 289.66, "HSE06": 289.69, "PBEsol": 289.6}, "shifts": [{"from": "free HNEt2's C bonded to 3 H and C", "eV": {"r²SCAN": -0.88, "HSE06": -0.86, "PBEsol": -0.98}, "initial-state_part_in_r²SCAN_eV": 0.29, "final-state_part_in_r²SCAN_eV": -1.17}], "in_r²SCAN": {"bader_charge_without_and_with_the_hole_e": [0.03, -1.1], "species'_gain_of_bader_electrons_with_the_hole": 0.09, "range_of_the_like_atoms'_initial-state_shifts_from_this_one_eV": [0.0, 0.25], "correction_for_the_hole's_images_already_included_eV": 2.86}}, {"line": "Hf 4f7/2", "atom": "Hf4", "which_is": "surface Hf bonded to 6 O, and to N of the species", "atoms_like_it_with_itself": 1, "bond_lengths_ang": {"O": [2.03, 2.07, 2.07, 2.13, 2.23, 2.27], "species N": [2.47]}, "height_over_the_clean_face's_outermost_heavy_atom_ang": -3.2, "binding_energy_eV": {"r²SCAN": 20.74, "HSE06": 20.72, "PBEsol": 20.37}, "shifts": [{"from": "the substrate's own line", "eV": {"r²SCAN": 0.21, "HSE06": 0.23, "PBEsol": 0.18}, "initial-state_part_in_r²SCAN_eV": 0.16, "final-state_part_in_r²SCAN_eV": 0.05}], "in_r²SCAN": {"bader_charge_without_and_with_the_hole_e": [2.62, 2.76], "correction_for_the_hole's_images_already_included_eV": 2.42}}], "agreement_of_the_functionals": {"shifts_whose_sign_they_agree_on": 3, "shifts_whose_sign_they_disagree_on": 0, "other_shifts_within_0.1_eV_of_zero_in_one_or_more": 1, "their_mean_span": "0.11 eV, or 22% of the shifts' mean size"}, "clean_face's_top_atoms'_binding_energies_in_r²SCAN_eV": ["Hf bonded to 6 O, 3.3 Å deep: 20.79", "Hf bonded to 7 O, 3.3 Å deep: 20.74"], "structure": {"about": "In Å, with z along the outward normal. The atoms with lines are numbered, and the rest of the species and the slab's nearest atoms follow.", "cell_ang": [[11.045, 0.0, 0.0], [-0.301, 10.819, 0.0], [0.0, 0.0, 24.0]], "atoms": ["N1 0.00 0.00 0.00", "C2 0.47 1.39 -0.16", "C3 0.36 -2.21 1.08", "Hf4 -0.67 -1.08 -2.12", "C 0.60 2.20 1.12", "C 0.92 -0.82 0.82", "H -0.35 2.20 1.67", "H 1.38 1.83 1.79", "H 0.84 3.24 0.87", "H -0.22 1.89 -0.83", "H 1.44 1.34 -0.67", "H -0.90 0.03 0.48", "H 1.13 -0.33 1.77", "H 1.86 -0.89 0.26", "H 1.06 -2.79 1.67", "H -0.59 -2.16 1.62", "H 0.17 -2.77 0.16", "O -1.64 -1.58 -3.83", "O 0.23 0.48 -3.14", "O 1.34 -1.55 -2.03", "O -2.27 -1.46 -0.76", "O -2.05 0.67 -2.23", "O -0.37 -3.29 -2.51", "O -0.34 3.47 -2.60", "O -1.73 -4.44 -0.43", "H -2.41 -2.41 -0.56", "O 2.34 1.92 -3.18", "Hf -1.14 1.89 -3.78", "H -2.96 3.87 1.53", "O -3.61 1.53 0.25", "O 3.17 3.80 -1.56", "Hf 2.16 -0.17 -3.41", "H 4.10 2.93 0.22", "O 1.14 -5.22 -1.75", "O 3.97 0.00 -2.30", "H -2.30 -4.96 0.15", "H -3.80 1.47 1.19", "Hf 1.83 -3.47 -2.64", "Hf 4.28 2.08 -2.24", "Hf -3.72 0.09 -1.32", "H -5.87 -1.32 0.04"]}, "run_times": ["the ground state of a slab in VASP, in PBEsol and then r²SCAN and then HSE06, with its answer to a field (121 atoms): 1,975 s on 16 vCPUs (Intel Xeon).", "a core hole of a slab in VASP, in PBEsol and then r²SCAN and then HSE06, 4 runs (121 atoms): 1,168 to 1,555 s each on 16 vCPUs (AMD EPYC, Intel Xeon)."]}